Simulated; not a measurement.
{"formula": "Tl3CrBr6", "space_group": "P2_1/c", "property": "magnetic ground state among collinear orders", "method": {"name": "r²SCAN+U+rVV10 (U = 1 eV on Cr)", "program": "dft", "known_error": "On oxides and halides with a U in our tests, it told rightly whether a magnet has a net moment or is an antiferromagnet in 158 of 184, missed measured ordered moments by 0.3 μB on average, and gave an order to 10 of 11 that really have none. Its competing phases and elements may have used any of our builds. Put on one zero, their energies agreed within 0.13 meV per atom in nine of ten, but about one magnetic run in fifty ended in another state."}, "notes": ["The moments are spins alone, and a site's is that within a sphere whose radius is about 0.4 of its atom's shortest bond.", "A label such as Br2 counts that element's sites, in the structure's order.", "The values with spin–orbit coupling rest on a further run, with no atom moved and the spins started along c. All the others leave it out.", "In our tests on five chlorides and bromides, the gap in r²SCAN with a U was up to 1.5 eV too narrow."], "caution": "Some of these results are doubtful; see the notes after them.", "structure": {"cell": {"a": 7.075, "b": 8.322, "c": 12.34, "beta": 120.2}, "sites": [["Tl", "2a", 0, 0, 0], ["Tl", "4e", 0.1981, 0.0908, 0.7515], ["Cr", "2d", 0.5, 0, 0.5], ["Br", "4e", 0.1615, 0.1495, 0.4633], ["Br", "4e", 0.295, 0.7353, 0.4364], ["Br", "4e", 0.4025, 0.0503, 0.2763]], "relaxed_in": "r²SCAN+U+rVV10 (U = 1 eV on Cr)", "starting_structure": "a calculated one from the Alexandria database"}, "values": {"magnetic_order": "ferromagnetic", "kind_of_order_is_decided_in_this_method": false, "net_moment_μB_per_formula_unit": 3.0, "magnetisation_T": 0.11, "site_moments_μB": {"Cr": 2.92, "Br2": -0.03}, "with_spin_orbit": {"sizes_of_spin_moments_μB": {"Cr": 2.92}, "net_spin_moment_μB_per_formula_unit": 3.0}, "without_it_on_the_same_k_points": {"sizes_of_spin_moments_μB": {"Cr": 2.92}, "net_spin_moment_μB_per_formula_unit": 3.0}, "list_of_orders": [{"order": "parallel spins", "energy_meV_per_magnetic_atom": 0}, {"order": "spins opposed in none of the Cr–Cr pairs at 7.08 Å and half at 7.44 Å", "energy_meV_per_magnetic_atom": 0.2}, {"order": "spins opposed in all of the Cr–Cr pairs at 7.08 Å and none at 7.44 Å", "energy_meV_per_magnetic_atom": 0.2}, {"order": "spins opposed in all of the Cr–Cr pairs at 7.08 Å and half at 7.44 Å", "energy_meV_per_magnetic_atom": 0.7}]}, "ground_state": {"method": "r²SCAN+U+rVV10", "program": "dft", "energy_above_hull_meV_per_atom": 27}, "notes_on_the_results": {"notes": ["By their coarse meshes of k-points, the list's energies can be several meV off.", "Another structure of this formula, one built by analogy with a form of Rb₃CrBr₆, in space group R-3c, lies 7 meV per atom below the crystal.", "The magnetic order is undecided, since the lowest states are too close to rank with confidence. One of them has opposed spins and no net moment, and the values are for another. The spins lie 7.1 Å or more apart and hardly couple, so they would be paramagnetic at all but the lowest temperatures.", "This is the lowest state found from seven collinear starts. The list's distances and energies, per Cr, are from rougher runs with fewer k-points, on the structure relaxed from parallel spins. With the full k-points, and relaxed only where that promised a gain, the best other state lies 0.2 meV per Cr higher. The gap depends on the order: in r²SCAN+U+rVV10 and on the same k-points, another state, with opposed spins and no net moment, has a gap that is 0.16 eV wider. The list leaves out further states, from +0.7 up."]}}